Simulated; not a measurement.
{"formula": "CrTi2S6", "space_group": "C2/m", "property": "surface energy and work function", "of": {"face": "(4 0 -1)", "terminations": ["S, with Cr at 0.88 Å beneath it as cut", "S, with Ti at 0.82 Å beneath it as cut"]}, "method": {"name": "r²SCAN+rVV10 on a slab", "program": "dft", "known_error": "In our r²SCAN tests on four faces of Fe and Ni, work functions were 0.25 to 1.0 eV too low, and Fe's mean surface energy matched measurement; other magnets' are untested."}, "notes": ["The slab was started in the crystal's magnetic order, and no other was tried at the face.", "The surface stress is rough: in our test on one face of a metal, it went from 0.8 to 1.9 N/m with the mesh and the thickness.", "Layers, chains or molecules can stay where the learned potential left them, with forces under the limit, so the outer atoms' moves are unsure.", "The moments are sizes, for each element's outermost atoms, however deep those lie. Each is within a sphere whose radius is about 0.4 of its atom's shortest bond, so a change in that bond at the face changes the value by that alone.", "The cut isn't flat, but goes round some atoms.", "The cut breaks 2.1 Cr–S (2.37 Å) and 2.1 Ti–S (2.36 Å) bonds per nm², for the two new faces together.", "The slab's two sides differ, so its energy and stress are their means, and any pair of numbers is in the order of the terminations.", "The slab is bare and stoichiometric. A learned potential (PET-OMat) chose its cut and starting positions, from which r²SCAN+rVV10 relaxed it, with its middle held. A reconstruction may have been missed, and no other thickness was tried.", "The remaining notes are on the crystal's structure and ground state.", "Without a U, r²SCAN+rVV10 can turn an insulating sulfide or selenide with moments into a metal, as r²SCAN did GaV₄S₈ in our tests, though most such metals had no gap in HSE06 either.", "r²SCAN+rVV10 can give a metal moments that are too large, or that the real one lacks, and can choose the wrong order."], "caution": "The crystal's structure or ground state is in some doubt; see the notes after the results.", "structure": {"cell": {"a": 15.277, "b": 3.379, "c": 7.028, "beta": 108}, "sites": [["Cr", "2a", 0, 0, 0], ["Ti", "4i", 0.338, 0, 0.6728], ["S", "4i", 0.1628, 0, 0.0844], ["S", "4i", 0.169, 0, 0.5775], ["S", "4i", 0.5, 0, 0.7615]], "relaxed_in": "r²SCAN+rVV10", "starting_structure": "a calculated one from the Alexandria database", "slab": {"atoms": 27, "thickness_A": 11.1, "surface_cell": {"a": 3.38, "b": 13.87, "gamma": 83.0}}}, "values": {"mean_surface_energy_J_per_m2": 0.4, "work_function_eV": [6.11, 6.45], "mean_tensile_surface_stress_averaged_over_directions_N_per_m": 0.2, "outer_atoms_move_out_from_slab_middle_A": [{"S": -0.18}, {"S": -0.09}], "moment_within_spheres_of_topmost_atoms_μB": [{"Cr": 1.95}, {"Cr": 2.44}], "their_moment_within_spheres_in_the_crystal_μB": [{"Cr": 2.45}, {"Cr": 2.45}]}, "ground_state": {"method": "r²SCAN+rVV10", "program": "dft", "energy_above_hull_meV_per_atom": 63, "magnetic_order": "ferromagnetic", "kind_of_order_is_decided_in_this_method": false}, "notes_on_the_results": {"notes": ["Another cut of this face gives 0.31 J/m².", "The remaining notes are on the crystal's structure and ground state.", "The magnetic order is undecided, since the lowest states are too close to rank with confidence."]}, "run_times": {"this_property": ["The learned potential PET-OMat, first guess at the structure, which DFT may not use (9 atoms): 8 s on 4 vCPUs (AMD EPYC).", "The learned potential PET-OMat, screening and relaxations of candidate slabs, 3 runs (at most 96 atoms): from 1.9 min (1 face) to 3.2 min (16 faces) on 16 vCPUs (Intel Xeon), summing to 7.1 min.", "r²SCAN+rVV10 relaxation in a fixed cell, 5 runs (spin-polarised, cell with vacuum): from 22 s (18 atoms, 55 k-points, 4 steps) to 8.0 min (54 atoms, 18 k-points, 8 steps) on 16 vCPUs, summing to 18 min.", "r²SCAN+rVV10 single point, 10 runs (spin-polarised): from 58 s (18 atoms, 112 k-points, cell with vacuum) to 5.7 min (54 atoms, 32 k-points, cell with vacuum) on 16 vCPUs (Intel Xeon), summing to 22 min.", "Together these used 13 vCPU-hours.", "These runs were for 5 cuts of its faces together."]}}